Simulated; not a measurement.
{"material": "amorphous SiO₂/largely crystalline HfO₂ with an oxide layer of 75% Ti and 25% Mg", "family": "dipole layers between amorphous silica and largely crystalline hafnia", "design": {"dopant": "Mg", "codopant": "Ti", "share": 75}, "added_cations_1e14_per_cm2": {"Mg": 1.81, "Ti": 5.44}, "method": "Learned potentials made this structure. NEP89 quenched the two films, and PET-MAD relaxed them, and then, with every mass set to 25 u, melted the middle of the stack at 5000 K, held it at 3200 K for 4.5 ps, cooled it to 1400 K in 9 ps and then to 100 K, and relaxed it. r²SCAN at 500 eV (PAW, Γ point, dipole correction) then relaxed it for up to 12 steps, towards 0.12 eV/Å. Atoms tagged 0 stayed where the potentials put them, and those tagged 2 moved as one body. The undoped stacks' and crystalline oxides' values were calculated beforehand in the DFT code, with the same PAW files. A threshold shift is the vacuum step of a blank, which is the same stack with a layer of HfO₂, less this stack's.", "check_against_measurements": "This method missed its check: for six elements, differences between mean shifts were 0.32 V off, where 0.25 was allowed and predicting no change gives 0.44. That supports a large change's direction, and not its size. The other quantities are unchecked. Measured with Ti alone, in other stacks: about +0.25 V for 1 nm of its oxide (Maeng et al., Applied Physics Letters 96, 082905, 2010).", "limits": "There is no silicon channel, gate metal or fixed charge, and the layer was put at the interface by hand. The potentials have no explicit long-range electrostatics. PET-MAD's energies favour large dipoles more than r²SCAN's do, so it probably exaggerates differences between layers. The slab's free faces can set its gap. The melt's height is fixed by an assumed volume for each oxide, which the added thickness mostly repeats.", "note": "This is one small glass. Its step scatters from glass to glass by 0.6 to 1.2 V, depending on the layer, so only the mean of many is a prediction. A state's shares are as the DFT code divides it among the atoms, and another division would give other shares.", "zero_of_the_shifts": "The blank only adds HfO₂ to HfO₂, which should shift nothing, yet its vacuum step lies 0.26 ± 0.05 V from that of the stack with no layer, for an unknown cause. So the zero of these shifts is unsure by about that much, and those from the blank were mostly more negative than the measured ones. This layer's mean shift is negative from the blank and positive from the stack with no layer, so the calculation doesn't show which way it moves a threshold.", "threshold_shift_of_all_cells_V": {"mean": -0.209, "standard_error": 0.064, "cells": 125, "mean_from_the_stack_with_no_layer": 0.057}, "r2SCAN": {"vacuum_step_hafnia_less_silica_eV": -1.407, "slab_gap_eV": 3.409, "highest_filled_state_shares": {"Si": 0.04, "O": 0.94, "Hf": 0.0, "Ti": 0.0, "Mg": 0.02}, "lowest_empty_state_shares": {"Si": 0.0, "O": 0.21, "Hf": 0.02, "Ti": 0.76, "Mg": 0.0}, "threshold_shift_V": -0.22, "largest_force_left_eV_per_angstrom": 0.102, "dopants": {"Mg": {"effective_coordination_number": 3.8, "oxygen_bond_angstrom": 2.005, "share_of_its_oxygens_on_Si": 0.78, "share_of_its_oxygens_on_Hf": 0.56}, "Ti": {"effective_coordination_number": 4.26, "oxygen_bond_angstrom": 1.859, "share_of_its_oxygens_on_Si": 0.21, "share_of_its_oxygens_on_Hf": 0.75}}, "Si_O_Si_bridges": 41, "oxygens_on_one_Si": 14, "O_O_bonds": 0}, "structure_from_the_learned_potentials": {"cell_angstrom": [10.5, 10.5, 29.0], "elements": "Si Si O O Si O O Si O Si Si Si O O O O Si Si O O O O Si O O O O O Si O Si O O O O O Si O Si O Si O O O O O O O O O Si O Si Si Si Si O Si O O O O O Si Si O O O O O O Si O O O O O O Hf O O O O O Hf O O Hf O Hf O O Hf O O O Hf Hf O Hf Hf O O Hf O O O O Hf Hf O Hf Hf Hf O O O O Hf O O O O O O O Hf O Hf Hf O O Hf O O O O Hf Hf Hf O Hf O O O Ti Mg O O O O O O Ti Ti Mg Ti O O O O Ti O O O Ti", "tags": "1001111011100101110100101010010110101001110001111110100011100001001110101122122121122222211111211212222112122221212111122211111121222121212111221111111111111111111111", "positions_angstrom": [[6.575, 1.611, 12.307], [10.06, 7.42, 6.443], [2.42, 7.739, 7.582], [3.694, 8.029, 9.907], [0.582, 1.739, 13.136], [0.701, 3.51, 9.606], [8.922, 4.872, 15.463], [6.4, 3.985, 6.99], [5.264, 9.959, 10.308], [2.082, 10.158, 12.172], [8.604, 0.972, 14.295], [7.18, 6.887, 6.137], [9.618, 8.591, 7.495], [3.763, 3.997, 15.026], [2.889, 2.609, 8.506], [0.392, 8.874, 9.553], [10.184, 3.522, 10.864], [8.065, 5.03, 9.555], [6.654, 5.325, 6.047], [10.232, 4.713, 11.968], [2.307, 5.9, 5.786], [6.117, 7.909, 5.406], [5.571, 4.413, 11.124], [0.992, 3.598, 6.98], [4.316, 4.289, 10.107], [8.722, 7.001, 5.577], [9.097, 6.366, 9.672], [6.251, 1.048, 8.553], [8.091, 9.01, 7.86], [5.944, 2.926, 11.631], [3.432, 8.661, 8.432], [1.622, 0.172, 10.732], [2.041, 1.048, 13.019], [0.709, 1.144, 8.427], [7.797, 1.982, 13.329], [4.889, 4.062, 7.559], [0.894, 5.764, 12.302], [2.571, 5.163, 8.26], [4.986, 8.916, 6.031], [0.771, 6.457, 13.804], [1.28, 10.262, 9.205], [9.268, 8.224, 11.665], [0.806, 8.001, 5.539], [0.138, 6.085, 7.204], [6.625, 2.439, 6.408], [9.046, 1.846, 15.584], [7.288, 0.826, 11.088], [6.744, 5.309, 10.478], [10.465, 2.19, 11.721], [8.728, 3.695, 10.224], [4.587, 8.725, 11.105], [2.778, 10.134, 8.424], [10.082, 7.62, 10.446], [1.266, 2.675, 8.314], [3.678, 4.028, 8.626], [6.469, 0.862, 6.929], [5.583, 7.888, 11.974], [6.189, 6.129, 16.822], [5.532, 0.745, 13.19], [7.447, 4.266, 8.189], [7.717, 10.283, 6.872], [4.834, 8.659, 7.638], [3.55, 8.438, 5.345], [6.648, 0.086, 9.813], [1.484, 5.181, 7.034], [7.299, 7.582, 7.622], [0.897, 6.819, 11.072], [7.772, 9.502, 9.35], [10.012, 0.531, 13.58], [5.354, 0.035, 6.004], [3.466, 9.36, 12.13], [2.321, 7.546, 5.967], [0.221, 9.314, 18.583], [7.42, 2.544, 18.118], [3.638, 4.414, 23.604], [6.083, 7.908, 23.652], [6.361, 2.032, 15.752], [6.403, 6.156, 21.84], [7.52, 0.908, 22.12], [3.854, 1.455, 15.475], [3.682, 6.153, 21.644], [7.979, 9.818, 17.792], [2.421, 4.419, 20.023], [8.937, 9.656, 21.643], [7.52, 4.407, 22.126], [8.891, 7.908, 23.601], [3.637, 0.909, 23.595], [2.271, 7.905, 22.122], [6.078, 0.904, 23.645], [10.351, 6.168, 15.744], [2.628, 0.931, 20.002], [10.231, 1.131, 19.429], [9.02, 9.824, 19.551], [4.86, 6.412, 17.623], [8.884, 0.91, 23.596], [9.268, 7.89, 15.28], [1.55, 7.864, 18.136], [10.185, 6.156, 23.229], [1.03, 1.109, 16.483], [2.271, 4.407, 22.126], [4.936, 9.654, 23.223], [6.402, 2.658, 21.838], [1.157, 9.657, 21.842], [7.918, 3.385, 16.337], [2.365, 5.988, 18.203], [6.082, 4.403, 23.655], [5.193, 5.119, 12.573], [8.93, 2.661, 21.644], [4.934, 6.154, 23.231], [2.268, 0.908, 22.124], [3.681, 2.664, 21.645], [8.785, 6.102, 19.358], [7.523, 7.906, 22.125], [3.647, 2.833, 19.544], [1.152, 6.155, 21.835], [4.701, 2.254, 17.855], [10.269, 4.537, 19.63], [10.315, 6.513, 17.9], [8.935, 2.774, 19.482], [8.889, 4.414, 23.601], [3.684, 9.654, 21.639], [1.151, 2.656, 21.834], [2.786, 9.542, 18.086], [8.263, 7.946, 19.963], [4.918, 4.354, 19.591], [7.776, 4.476, 19.966], [1.411, 0.628, 18.395], [5.94, 10.006, 16.378], [10.184, 9.655, 23.231], [4.015, 6.092, 19.471], [0.833, 7.904, 23.651], [0.827, 0.908, 23.653], [4.933, 2.656, 23.23], [6.362, 7.152, 15.479], [0.832, 4.404, 23.652], [7.727, 0.899, 19.947], [3.64, 7.907, 23.594], [7.625, 8.69, 16.124], [10.182, 2.657, 23.228], [2.4, 8.088, 14.394], [3.849, 9.306, 14.791], [6.383, 0.792, 18.001], [6.407, 9.655, 21.832], [8.93, 6.158, 21.643], [3.714, 6.636, 14.083], [4.96, 0.218, 14.894], [9.674, 8.882, 13.406], [1.203, 9.104, 13.095], [2.412, 7.871, 20.006], [2.255, 4.869, 12.364], [1.93, 2.79, 18.228], [6.193, 4.551, 16.342], [7.568, 6.536, 17.639], [0.42, 2.729, 16.096], [1.164, 4.534, 18.412], [5.652, 6.949, 13.57], [3.944, 9.364, 19.702], [0.63, 2.875, 14.26], [1.496, 7.701, 16.08], [9.709, 3.25, 17.545], [4.957, 7.939, 19.769], [3.616, 4.922, 13.53], [5.174, 0.173, 19.365], [7.957, 10.01, 14.569], [1.058, 4.551, 16.4], [4.781, 2.902, 16.133]]}, "structure_after_r2SCAN": {"cell_angstrom": [10.5, 10.5, 29.0], "elements": "Si Si O O Si O O Si O Si Si Si O O O O Si Si O O O O Si O O O O O Si O Si O O O O O Si O Si O Si O O O O O O O O O Si O Si Si Si Si O Si O O O O O Si Si O O O O O O Si O O O O O O Hf O O O O O Hf O O Hf O Hf O O Hf O O O Hf Hf O Hf Hf O O Hf O O O O Hf Hf O Hf Hf Hf O O O O Hf O O O O O O O Hf O Hf Hf O O Hf O O O O Hf Hf Hf O Hf O O O Ti Mg O O O O O O Ti Ti Mg Ti O O O O Ti O O O Ti", "tags": "1001111011100101110100101010010110101001110001111110100011100001001110101122122121122222211111211212222112122221212111122211111121222121212111221111111111111111111111", "positions_angstrom": [[6.626, 1.749, 12.204], [10.06, 7.42, 6.443], [2.42, 7.739, 7.582], [3.691, 8.067, 9.92], [0.668, 1.938, 13.096], [0.687, 3.569, 9.558], [8.956, 5.242, 15.282], [6.4, 3.985, 6.99], [5.237, 10.051, 10.298], [2.124, 10.32, 12.13], [8.646, 1.287, 14.215], [7.18, 6.887, 6.137], [9.618, 8.591, 7.495], [3.686, 4.285, 14.969], [2.889, 2.609, 8.506], [0.367, 8.966, 9.528], [10.197, 3.634, 10.83], [8.061, 5.112, 9.52], [6.654, 5.325, 6.047], [10.269, 4.837, 11.921], [2.307, 5.9, 5.786], [6.117, 7.909, 5.406], [5.581, 4.507, 11.051], [0.992, 3.598, 6.98], [4.284, 4.376, 10.096], [8.722, 7.001, 5.577], [9.088, 6.455, 9.632], [6.251, 1.048, 8.553], [8.091, 9.01, 7.86], [5.987, 3.006, 11.444], [3.432, 8.661, 8.432], [1.678, 0.275, 10.684], [2.116, 1.223, 12.956], [0.709, 1.144, 8.427], [7.848, 2.224, 13.175], [4.889, 4.062, 7.559], [0.917, 5.907, 12.228], [2.571, 5.163, 8.26], [4.986, 8.916, 6.031], [0.838, 6.645, 13.704], [1.294, 10.296, 9.192], [9.272, 8.321, 11.642], [0.806, 8.001, 5.539], [0.138, 6.085, 7.204], [6.625, 2.439, 6.408], [9.065, 2.248, 15.445], [7.333, 0.855, 11.058], [6.721, 5.432, 10.395], [10.512, 2.31, 11.679], [8.723, 3.805, 10.235], [4.588, 8.804, 11.082], [2.778, 10.134, 8.424], [10.063, 7.714, 10.41], [1.266, 2.675, 8.314], [3.678, 4.028, 8.626], [6.469, 0.862, 6.929], [5.623, 7.976, 11.9], [6.204, 6.512, 16.673], [5.556, 0.954, 13.113], [7.447, 4.266, 8.189], [7.717, 10.283, 6.872], [4.834, 8.659, 7.638], [3.55, 8.438, 5.345], [6.655, 0.102, 9.811], [1.484, 5.181, 7.034], [7.299, 7.582, 7.622], [0.905, 6.936, 10.986], [7.752, 9.491, 9.349], [10.078, 0.776, 13.598], [5.354, 0.035, 6.004], [3.474, 9.434, 12.137], [2.321, 7.546, 5.967], [0.262, 9.762, 18.438], [7.43, 2.987, 17.967], [3.685, 4.887, 23.438], [6.13, 8.382, 23.486], [6.4, 2.409, 15.616], [6.45, 6.63, 21.673], [7.567, 1.382, 21.953], [3.884, 1.756, 15.384], [3.729, 6.627, 21.477], [8.039, 10.242, 17.64], [2.454, 4.886, 19.866], [8.984, 10.129, 21.476], [7.567, 4.881, 21.959], [8.938, 8.382, 23.434], [3.684, 1.383, 23.428], [2.318, 8.379, 21.955], [6.125, 1.377, 23.478], [10.37, 6.545, 15.6], [2.668, 1.396, 19.84], [10.256, 1.587, 19.273], [9.063, 10.275, 19.391], [4.885, 6.849, 17.463], [8.931, 1.384, 23.43], [9.273, 8.247, 15.151], [1.579, 8.318, 17.953], [10.232, 6.63, 23.062], [1.039, 1.527, 16.367], [2.318, 4.881, 21.96], [4.983, 10.128, 23.057], [6.449, 3.132, 21.671], [1.204, 10.13, 21.675], [7.932, 3.785, 16.178], [2.392, 6.44, 18.038], [6.129, 4.877, 23.489], [5.259, 5.174, 12.535], [8.977, 3.135, 21.477], [4.98, 6.628, 23.065], [2.315, 1.382, 21.958], [3.728, 3.138, 21.479], [8.823, 6.55, 19.206], [7.57, 8.379, 21.959], [3.676, 3.295, 19.384], [1.199, 6.629, 21.668], [4.744, 2.667, 17.731], [10.304, 4.971, 19.474], [10.344, 6.945, 17.751], [8.951, 3.224, 19.311], [8.936, 4.887, 23.435], [3.731, 10.127, 21.473], [1.198, 3.13, 21.668], [2.816, 9.988, 17.92], [8.303, 8.4, 19.795], [4.939, 4.816, 19.429], [7.811, 4.936, 19.802], [1.435, 1.069, 18.262], [5.952, 10.357, 16.311], [10.23, 10.129, 23.064], [4.037, 6.549, 19.311], [0.88, 8.378, 23.485], [0.874, 1.382, 23.487], [4.98, 3.13, 23.064], [6.405, 7.508, 15.329], [0.878, 4.878, 23.485], [7.756, 1.347, 19.775], [3.687, 8.381, 23.427], [7.644, 9.048, 16.034], [10.229, 3.13, 23.062], [2.493, 8.314, 14.249], [3.831, 9.596, 14.762], [6.442, 1.206, 17.876], [6.454, 10.128, 21.665], [8.977, 6.632, 21.477], [3.816, 6.862, 13.943], [4.962, 0.484, 14.821], [9.694, 9.155, 13.309], [1.2, 9.304, 13.03], [2.445, 8.328, 19.836], [2.301, 5.05, 12.246], [1.971, 3.243, 18.074], [6.194, 4.948, 16.165], [7.588, 6.926, 17.486], [0.445, 3.141, 15.96], [1.198, 4.991, 18.261], [5.787, 7.033, 13.472], [3.973, 9.813, 19.532], [0.733, 3.158, 14.131], [1.528, 8.056, 15.918], [9.71, 3.688, 17.389], [4.99, 8.393, 19.589], [3.632, 5.144, 13.435], [5.208, 0.614, 19.222], [7.939, 10.366, 14.507], [1.082, 4.956, 16.262], [4.8, 3.223, 15.996]]}, "run_times": ["melt and quench of 2 cells with the learned potential PET-MAD, 64 runs (166 atoms): 2,293 to 5,733 s each on 4 vCPUs (AMD EPYC, Intel Xeon).", "r²SCAN relaxation, 127 runs (166 atoms): 90 to 1,188 s each on 16 vCPUs (AMD EPYC, Intel Xeon).", "HSE06 single point, 4 runs (166 atoms): 429 to 590 s each on 16 vCPUs (AMD EPYC)."]}